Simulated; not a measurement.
{"formula": "Na2TiF5", "space_group": "P2_1/c", "property": "electric field gradients and quadrupole couplings", "method": {"name": "r²SCAN+U (U = 1.4 eV on Ti)", "program": "dft", "known_error": "In our tests on 74 crystals, none a known magnet or with a U, 83 quadrupole couplings lay typically 10% from the measured ones, but small ones can be far off, and in four salts with nearly degenerate d orbitals Fe's Mössbauer splittings were mostly 1.6 to 3 times too large."}, "notes": ["The gradients are for atoms at rest. Vzz is the tensor's principal value of largest size. A coupling is the size of eQVzz/h, for the isotope's tabulated quadrupole moment Q (Stone, IAEA, INDC(NDS)-0833, 2021). A site's number counts its element's sites in the structure's order.", "The gradients are those of the magnetic state, whose order, uneven filling of the orbitals or slight distortion can give a site a gradient or an asymmetry that the structure's symmetry forbids. Where it makes a site's atoms differ, the largest is given. An NQR line leaves out the hyperfine field of that order, which would split it.", "The remaining notes are on the crystal's structure and ground state.", "In our tests on five chlorides and bromides, the gap in r²SCAN with a U was up to 1.5 eV too narrow. We have tested no fluoride, whose gap may be several eV too narrow.", "r²SCAN+U can choose the wrong magnetic order, or give one to a crystal that really has none.", "A U can give moments to a compound with one d electron that really has none, as it does the metal SrVO₃, and VO₂, whose ions really pair."], "caution": "Some of these results are doubtful; see the notes after them.", "structure": {"cell": {"a": 7.471, "b": 5.283, "c": 11.141, "beta": 108.19}, "sites": [["Na", "4e", 0.1537, 0.065, 0.3154], ["Na", "4e", 0.3458, 0.5052, 0.1387], ["Ti", "2a", 0, 0, 0], ["Ti", "2b", 0.5, 0, 0], ["F", "4e", 0.0182, 0.2384, 0.6267], ["F", "4e", 0.1195, 0.7147, 0.6451], ["F", "4e", 0.248, 0.1555, 0.9957], ["F", "4e", 0.3889, 0.692, 0.9245], ["F", "4e", 0.4432, 0.1687, 0.8302]], "relaxed_in": "r²SCAN+U (U = 1.4 eV on Ti)", "starting_structure": "a calculated one from the Materials Project"}, "values": {"sites": {"Na1": {"Vzz_1e21_V_per_m2": -0.59, "asymmetry": 0.43, "Vzz_axis": "at 25° to its shortest bond (to F)", "isotope": "23Na", "quadrupole_coupling_size_MHz": 1.48, "highest_NQR_line_MHz": 0.764}, "Na2": {"Vzz_1e21_V_per_m2": 0.23, "asymmetry": 0.53, "Vzz_axis": "at 33° to its shortest bond (to F)", "isotope": "23Na", "quadrupole_coupling_size_MHz": 0.589, "highest_NQR_line_MHz": 0.308}, "Ti1": {"Vzz_1e21_V_per_m2": -5.97, "asymmetry": 0.78, "isotope": "49Ti", "quadrupole_coupling_size_MHz": 35.7, "highest_NQR_line_MHz": 7.14}, "Ti2": {"Vzz_1e21_V_per_m2": -4.04, "asymmetry": 0.87, "isotope": "49Ti", "quadrupole_coupling_size_MHz": 24.1, "highest_NQR_line_MHz": 4.74}, "F1": {"Vzz_1e21_V_per_m2": 3.99, "asymmetry": 0.31}, "F2": {"Vzz_1e21_V_per_m2": 3.32, "asymmetry": 0.38}, "F3": {"Vzz_1e21_V_per_m2": 5.09, "asymmetry": 0.53}, "F4": {"Vzz_1e21_V_per_m2": 3.16, "asymmetry": 0.92}, "F5": {"Vzz_1e21_V_per_m2": 4.57, "asymmetry": 0.43}}}, "ground_state": {"method": "r²SCAN+U", "program": "dft", "energy_above_hull_meV_per_atom": 8, "magnetic_order": "ferromagnetic", "kind_of_order_is_decided_in_this_method": false}, "notes_on_the_results": {"notes": ["Where the asymmetry is near 1, Vzz's sign and axis say little.", "The remaining notes are on the crystal's structure and ground state.", "The magnetic order is undecided, since the lowest states are too close to rank with confidence.", "The electrons with a U may settle in several states, and this is the lowest that a search found in this cell."]}, "run_times": {"this_property": ["r²SCAN+U single point with electric field gradients (32 atoms, 100 k-points, spin-polarised): 84 s on 16 vCPUs (Intel Xeon)."]}}